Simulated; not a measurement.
{"formula": "Bi2MnTiO6", "space_group": "Pm", "property": "effective masses", "method": {"name": "r²SCAN+U without spin–orbit coupling or phonons, as the bare bands' conductivity masses, averaged over each edge's carriers at 300 K", "program": "The DFT code and BoltzTraP2 26.3.1"}, "notes": ["A carrier's mass is the harmonic mean over directions.", "The distance to the next band is the least at one k-point, among the states within 0.1 eV of the edge.", "Spin–orbit coupling on its heavy atoms can change the masses markedly.", "The moments are held in their order, which a real crystal may have lost at 300 K. Another order, even of nearly the same energy, can halve or double a heavy mass.", "These masses can depend strongly on the U, and with the same U two codes differed by a quarter in one of our tests. Real carriers in such a crystal may hop as small polarons, which are left out.", "The remaining notes are on the crystal's structure and ground state.", "In our tests on oxides, the gap in r²SCAN with a U missed measured ones by 0.5 eV on average, and was about as often too wide as too narrow.", "With spin–orbit coupling a gap in r²SCAN+U is usually too narrow, so it needn't be nearer the real one than the gap without.", "r²SCAN+U can choose the wrong magnetic order, or give one to a crystal that really has none."], "caution": "Some of these results are doubtful; see the notes after them.", "values": {"electron_mass_mₑ": 0.45, "electron_masses_by_direction_mₑ": {"along c": 0.4, "along b": 0.45, "normal to the bc plane": 0.51}, "electron_density_of_states_mass_mₑ": 0.44, "effective_density_of_conduction_states_at_300_K_per_cm3": 7.4e+18, "distance_to_the_next_conduction_band_of_its_spin_eV": 0.83, "hole_mass_mₑ": 9.0, "hole_masses_by_direction_mₑ": {"at 13° from [101]": 6.6, "along b": 9.8, "at 19° from [10−1]": 13}, "hole_density_of_states_mass_mₑ": 9.1, "effective_density_of_valence_states_at_300_K_per_cm3": 6.9e+20, "distance_to_the_next_valence_band_of_its_spin_eV": 0.0}, "structure": {"cell": {"a": 4.911, "b": 5.429, "c": 5.43, "beta": 92.76}, "sites": [["Bi", "1a", 0, 0, 0], ["Bi", "1b", 0.0248, 0.5, 0.5374], ["Mn", "1a", 0.4445, 0, 0.5689], ["Ti", "1b", 0.4206, 0.5, 0.0874], ["O", "1a", 0.8473, 0, 0.6255], ["O", "1b", 0.7814, 0.5, 0.1084], ["O", "2c", 0.2894, 0.2669, 0.3243], ["O", "2c", 0.2864, 0.2593, 0.8407]], "relaxed_in": "r²SCAN+U (U = 1.7 eV on Mn and 1.4 eV on Ti)", "starting_structure": "a calculated one from the Alexandria database"}, "ground_state": {"method": "r²SCAN+U", "program": "dft", "energy_above_hull_meV_per_atom": 37, "magnetic_order": "antiferromagnetic"}, "notes_on_the_results": {"notes": ["The magnetic cell is twice as large as the crystal's primitive cell. That folds the bands, so the next band can be the same one, brought from another wavevector."], "on_the_method": {"known_error": "We have no test on magnets or on bands as narrow as its holes', whose masses depend strongly on the functional and the U, and whose real carriers often hop as small polarons."}}, "run_times": {"this_property": ["r²SCAN+U single point with band energies, 6 runs (20 atoms, 144 k-points, spin-polarised): from 29 s (bands at 14 k-points) to 2.2 min (bands at 320 k-points) on 16 vCPUs (AMD EPYC), summing to 7.6 min.", "BoltzTraP2, band interpolation and Boltzmann transport (20 atoms, 6 bands, 469 irreducible k-points): 31 s on 4 vCPUs (AMD EPYC).", "Together these used 2.1 vCPU-hours."]}}